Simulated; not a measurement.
{"property": "capture of carriers at a defect's level", "host": "Hf₀.₅Zr₀.₅O₂ in hafnia's polar orthorhombic form, with Hf and Zr in alternate (001) planes", "formula": "HfZrO4", "space_group": "Pc", "defect": "Mg on a site of Hf next to W on a site of Hf", "symbol": "Mg_Hf–W_Hf", "level": "(-2/-3)", "series": ["Capture at the levels of Mg_Hf–W_Hf in Hf₀.₅Zr₀.₅O₂ in hafnia's polar orthorhombic form, with Hf and Zr in alternate (001) planes", "Capture at the (-2/-3) level of Mg_Hf in Hf₀.₅Zr₀.₅O₂ in hafnia's polar orthorhombic form, with Hf and Zr in alternate (001) planes, alone and with a neighbouring defect", "Capture at the (-2/-3) level of W_Hf in Hf₀.₅Zr₀.₅O₂ in hafnia's polar orthorhombic form, with Hf and Zr in alternate (001) planes, alone and with a neighbouring defect"], "method": "Every value is calculated by DFT, and not measured, in our plane-wave PAW DFT code. Each is under its method's name: the screened hybrid HSE06; DD-r²SCAN, which is r²SCAN with a share of 1/ε∞ = 0.205 of unscreened exact exchange; the middle-range hybrid HISS; or plain r²SCAN, whose gap is too narrow. The cell has 144 sites, on r²SCAN's lattice, with one mean-value k-point and smooth cutoffs centred on 510 eV (HSE06 and HISS) and 540 eV (DD-r²SCAN and r²SCAN). Each charge's start came from a search of many sites, shapes and spins in r²SCAN and HSE06, on an earlier build. HSE06 relaxed those starts. To find two states that a downhill path joins, one charge's structure is then given the other charge and relaxed. Each method relaxed both states at those spins, and followed each along the line through the minima, with closed shells kept unpolarised. Lower electronic states were searched for at both minima's structures, and not at the other points. The points take a looser SCF tolerance than the default, which moved a test's energy by under 0.2 meV. Where the carrier leaves its orbital on the defect, the difference of the two curves is extended as a straight line. Levels have Kumagai and Oba's correction (Phys. Rev. B 89, 195205), and count from that method's own band edges. The ions beyond the cell are added, as a second vibration that a point charge displaces, to the relaxation energies, Huang–Rhys factors, light, barriers and cross-sections. Cross-sections follow Alkauskas, Yan and Van de Walle (Phys. Rev. B 90, 075202), on each method's anharmonic curves. All take HSE06's electron–phonon coupling with the bands within 26 meV of the edge, uncorrected for the cell's charge, and a point charge's Sommerfeld factor at HSE06's harmonic mean mass. That analysis is by our own code. There is no spin–orbit coupling, dispersion term, vibrational entropy or narrowing of the gap by vibrations.", "lab_check": {"result": "This kind missed most of the marks that were set before it was compared with measurements. Only its levels passed. The figures are HSE06's, mostly for Si, Ge and GaN, and no gate oxide or silicon nitride was checked.", "levels": "Passed in HSE06 and DD-r²SCAN, and missed in the other two. 55 of 57 were found, and missed by 0.13 eV on average (10% of the gap), and by up to 0.67. DD-r²SCAN's missed by 0.13, HISS's by 0.18 and r²SCAN's by 0.28. Differences within a host missed by 0.14 eV, which is 90% of their mean size, though those over 0.2 eV had the right sign in 93% of pairs. The only three in oxides (Ga₂O₃ and ZnO) were all about 0.4 eV too shallow (34 to 71% of their depth). HSE06's gaps of GaN and AlN are 8% too narrow, and the other hybrids' 5 to 16% too wide. Oxides' gaps may be further off.", "relaxation_energies": "Missed. 20 were too large by 0.17 eV on average (53% of the measured mean), as an offset and not a factor, and the other hybrids' were larger still. In GaN about 0.07 eV of that comes from how the measured ones are defined. Changes within a host were good to 28%, and those over 0.1 eV had the right sign in 96% of pairs. Ten phonon energies were 37% too low, largely as they leave out the ions beyond the cell.", "light": "Missed. All 16 energies were too low, by 0.45 eV on average (17%; DD-r²SCAN's missed by 12% and HISS's by 11%) and by up to 1.3 in ZnO, though changes over 0.2 eV within a host all had the right sign. Ten widths in GaN were within 11% on average, but their order was unreliable.", "cross_sections": "Missed badly. 30 of 44 got a value. The 16 that release under three times their relaxation energy were off by a median factor of 10, and by up to 10⁵. The other 14 were off by a median factor of about 6,000, and by up to 10¹⁰ or more, nearly all too low, as were all 7 at attractive centres.", "barriers": "Missed. The cross-sections' own had a value for only 11, which missed by 0.02 eV on average, or as much as their size. Of the 16 classical barriers on the curves, 8 were under 0.1 eV, and the rest were 0.12 to 2.3 eV. So a high barrier or a small cross-section here doesn't show that the real capture is slow."}, "known_error": "A random sample, of 69 levels of 25 defects, was repeated in HSE06 in a cell about twice as large, at one k-point. In gaps over 2 eV the levels moved by 0.3% of the gap on average, the relaxation energies by 1.5% of their mean and the barriers by 5% of theirs. In narrower gaps those were 1.3%, 7% and 27%, the last mostly in a few cases. Cross-sections typically moved under twofold, but at worst by over 10⁵ (in Ge). By the later, fuller set of those repeats, about one in nine distances between the minima, and one in seven Huang–Rhys factors, moved by 10% or more. Searching 26 crossings in all coordinates changed their barriers by about 20% of their mean, and lowered 5 by over 0.1 eV. In a small cell, VASP's HSE06 repeated 172 sums of the two relaxation energies to 0.3% of their mean in the wider gaps, and to 0.5% in the narrower. In one more it ended in another electronic state, and was 55% higher. A barrier that rests on an extended curve is rough. Searching 61 defects again, with three times the random moves, found a lower state at 7 of their 183 stable charges (4%).", "definitions": "Q is the mass-weighted distance along the straight line from the higher charge's minimum (x = 0) to the lower's (x = 1). A charge's relaxation energy is its energy at the other's structure above its own minimum. Its phonon energy is from the cell's curvature along Q about that minimum, and its Huang–Rhys factor counts the phonons in its relaxation. A barrier on the curves is the least classical energy at which the two states meet, with the carrier at its band's edge. Tunnelling or a crossing off the line can make a real activation energy far lower, and a repulsive centre's field adds to it. Marcus's is (released − λ)²/4λ, for the mean relaxation energy λ, where the two are within twofold. A capture is inverted if it releases more than the final charge's relaxation energy. Light's energies are vertical ones, between the level and that band's edge. They're given where they lie in the gap and both charges keep the carrier on the defect, and don't show that it glows. A width is at half height, for a Gaussian. It takes one vibration along the line for all those in the cell, and so is narrower than they would give wherever soft and stiff ones both take part. A cross-section is for direct capture by many phonons alone, into one final structure, and is the coefficient over √(3kT/m), with the density-of-states mass. It leaves out capture through excited or hydrogen-like states, other vibrations, Auger capture and light, so a real one can be far larger. The carrier is taken to be in its band, though many oxides trap holes by themselves. A host's atom between the sites, with an empty site beside it, has sometimes just swung aside by about 1 Å, with its bonds whole. A small v is a vacancy.", "notes_with_values_in_HSE06_unless_they_name_another_method": ["In this host HSE06 traps a hole with no defect, about 0.35 eV from its band's edge. So a defect binds one only by as much as its level is deeper than that.", "Some of these results are doubtful; see the notes after them."], "band_gap_eV": {"HSE06": 5.62, "DD-r²SCAN": 6.33, "HISS": 6.49, "r²SCAN": 4.47}, "level_above_valence_band_eV": {"HSE06": 4.92, "DD-r²SCAN": 5.25, "HISS": 5.55, "r²SCAN": 4.19}, "distance_between_the_minima_u½Å": {"HSE06": 4.57, "DD-r²SCAN": 4.52, "HISS": 4.35, "r²SCAN": 4.63}, "longest_move_of_an_atom_Å": {"HSE06": 0.31, "DD-r²SCAN": 0.3, "HISS": 0.31, "r²SCAN": 0.31}, "part_of_each_relaxation_energy_from_ions_beyond_the_cell_eV": 0.29, "states": [{"charge": -2, "net_spin_μB": 2, "structure_in_HSE06": "One W lies on a 7-fold site of Hf, with 7 O at 2.03 to 2.27 Å. One Mg lies on a 7-fold site of Hf, with 7 O at 2.08 to 2.53 Å. Those two atoms are 3.70 Å apart.", "relaxation_energy_eV": {"HSE06": 1.33, "DD-r²SCAN": 1.39, "HISS": 1.42, "r²SCAN": 1.26}, "phonon_energy_meV": {"HSE06": 26, "DD-r²SCAN": 27, "HISS": 28, "r²SCAN": 25}, "Huang_Rhys_factor": {"HSE06": 44.0, "DD-r²SCAN": 45.0, "HISS": 45.0, "r²SCAN": 42.0}}, {"charge": -3, "net_spin_μB": 3, "structure_in_HSE06": "One W lies 0.33 Å from a 7-fold site of Hf, with 6 O at 2.06 to 2.20 Å. One Mg lies on a 7-fold site of Hf, with 7 O at 2.04 to 2.56 Å. Those two atoms are 3.54 Å apart.", "relaxation_is_a_rough_one_from_an_extended_curve_in": "HSE06, DD-r²SCAN and r²SCAN", "relaxation_energy_eV": {"HSE06": 1.31, "DD-r²SCAN": 1.39, "HISS": 1.46, "r²SCAN": 1.13}, "phonon_energy_meV": {"HSE06": 21, "DD-r²SCAN": 22, "HISS": 23, "r²SCAN": 19}, "Huang_Rhys_factor": {"HSE06": 52.0, "DD-r²SCAN": 54.0, "HISS": 54.0, "r²SCAN": 48.0}}], "electron_capture": {"reaction": "Mg_Hf–W_Hf(-2) + e⁻ → Mg_Hf–W_Hf(-3)", "centre": "repulsive", "energy_released_eV": {"HSE06": 0.7, "DD-r²SCAN": 1.08, "HISS": 0.94, "r²SCAN": 0.28}, "barrier_rests_on_an_extended_curve_in": "HSE06, DD-r²SCAN, HISS and r²SCAN", "barrier_on_the_curves_eV": {"HSE06": 0.09, "DD-r²SCAN": 0.02, "HISS": 0.06}, "Marcus's_barrier_eV": {"HSE06": 0.07, "DD-r²SCAN": 0.02, "HISS": 0.04, "r²SCAN": 0.17}, "absorbed_light_that_frees_the_carrier_eV": {"HSE06": 2.03, "DD-r²SCAN": 2.47, "HISS": 2.36, "r²SCAN": 1.54}, "doubts_on_the_cross_section": "The coupling along the line is very weak, as it is where symmetry forbids it, so other vibrations, or a band just past the edge, may carry the capture.", "direct_multiphonon_cross_section_at_300_K_cm²": {"HSE06": 9.7e-21, "DD-r²SCAN": 1.1e-19, "HISS": 2.2e-20, "r²SCAN": 1.8e-22}, "its_range_among_the_hybrids_in_decades": 1.1, "in_HSE06": {"coupling_eV_per_u½Å": 0.0034, "coupling_taken_at": "Mg_Hf–W_Hf(-3)", "Sommerfeld_factor_at_300_K": 0.0004, "coefficient_at_300_K_cm³_per_s": 8.4e-14, "cross_section_cm²": {"150 K": 2.3e-22, "450 K": 5.5e-20}, "its_activation_energy_near_300_K_eV": 0.12}}, "hole_capture": {"reaction": "Mg_Hf–W_Hf(-3) + h⁺ → Mg_Hf–W_Hf(-2)", "centre": "attractive", "energy_released_eV": {"HSE06": 4.92, "DD-r²SCAN": 5.25, "HISS": 5.55, "r²SCAN": 4.19}, "barrier_rests_on_an_extended_curve_in": "HSE06, DD-r²SCAN, HISS and r²SCAN", "barrier_on_the_curves_eV": {"HSE06": "over 2.5", "DD-r²SCAN": "over 2.5", "HISS": "over 2.5", "r²SCAN": "over 2.5"}, "Marcus's_barrier_eV": {"HSE06": 2.45, "DD-r²SCAN": "over 2.5", "HISS": "over 2.5", "r²SCAN": 1.87}, "emitted_light_eV": {"HSE06": 3.59, "DD-r²SCAN": 3.86, "HISS": 4.13, "r²SCAN": 2.93}, "its_width_at_0_K_eV": {"HSE06": 0.44, "DD-r²SCAN": 0.46, "HISS": 0.47, "r²SCAN": 0.43}, "doubts_on_the_cross_section": "In HSE06 the capture releases over three times its relaxation energy, where one vibration gives far too little, and other routes usually take over. An attractive centre often captures much faster through its hydrogen-like states.", "direct_multiphonon_cross_section_at_300_K_cm²": {"HSE06": "under 1e-24", "DD-r²SCAN": "under 1e-24", "HISS": "under 1e-24", "r²SCAN": "under 1e-24"}, "in_HSE06": {"coupling_eV_per_u½Å": 0.026, "coupling_taken_at": "Mg_Hf–W_Hf(-3)", "Sommerfeld_factor_at_300_K": 27.0}}, "agreement_between_methods": {"the_level_lies": {"in the gap's upper half": "HSE06, DD-r²SCAN, HISS and r²SCAN"}, "the_lower_barrier_on_the_curves_is": {"the electron's": "HSE06, DD-r²SCAN, HISS and r²SCAN"}, "the_electron's_capture_is": {"not inverted": "HSE06, DD-r²SCAN, HISS and r²SCAN"}, "the_hole's_capture_is": {"inverted": "HSE06, DD-r²SCAN, HISS and r²SCAN"}, "range_of_λ_among_the_hybrids_as_percent_of_its_mean": 9}, "atoms_in_HSE06": {"orbital_that_takes_the_carrier": "By Löwdin's projections at x = 0.5 and one k-point, which can make like atoms differ, it has 65% on W1 (mostly d), and 2% on the half of the atoms that is furthest from the defect.", "bonds_and_near_distances_that_change_most_Å_from_-2_to_-3": ["O11–W1 2.269 → 2.841", "O4–W1 2.088 → 2.197", "Hf1–O11 2.139 → 2.034", "Zr4–O11 2.128 → 2.028", "O11–Zr2 2.243 → 2.146", "O6–W1 2.117 → 2.204"], "columns": "atom | place at x = 0, in Å from the defect's middle | move to x = 1, in Å | moments at x = 0 and 1, in μB | Bader charges likewise", "nearest_atoms": ["W1 | -1.30 1.32 -0.04 | 0.20 -0.11 0.16 | 1.52 2.22 | 2.49 2.05", "Mg1 | 1.30 -1.32 0.04 | 0.05 -0.04 -0.02 | 0.00 0.01 | 1.77 1.77", "O1 | -0.84 0.31 1.67 | -0.04 0.01 0.30 | 0.03 0.08 | -1.32 -1.34", "O2 | -2.26 -0.34 -0.76 | 0.02 -0.02 -0.01 | 0.06 0.06 | -1.34 -1.36", "O3 | 0.31 0.28 -0.83 | 0.08 -0.09 -0.06 | 0.06 0.09 | -1.36 -1.38", "O4 | -0.32 2.67 -1.29 | 0.01 0.00 -0.03 | 0.04 0.05 | -1.35 -1.39", "O5 | 1.83 -0.37 1.85 | -0.01 -0.01 -0.01 | 0.00 0.01 | -1.39 -1.39", "O6 | -2.74 2.27 1.19 | 0.02 0.01 -0.04 | 0.04 0.04 | -1.36 -1.37", "O7 | -0.13 -2.39 1.18 | -0.01 0.01 0.00 | 0.00 0.00 | -1.41 -1.41", "O8 | 3.00 -0.33 -0.85 | 0.05 -0.02 0.01 | 0.00 0.00 | -1.40 -1.40", "O9 | -0.12 2.66 1.19 | 0.04 0.04 0.05 | 0.03 0.06 | -1.36 -1.37", "O10 | 2.55 -2.77 1.23 | -0.01 0.00 -0.02 | 0.00 0.00 | -1.40 -1.41", "O11 | -2.91 2.28 -1.32 | -0.20 0.18 -0.13 | 0.02 0.03 | -1.36 -1.34", "O12 | 2.38 -2.81 -1.36 | -0.01 0.01 -0.01 | 0.00 0.00 | -1.41 -1.42", "Zr1 | 0.95 1.28 2.47 | 0.01 -0.01 0.03 | 0.01 0.07 | 2.72 2.68", "Zr2 | -1.67 3.65 -2.60 | -0.02 -0.02 0.02 | 0.01 0.02 | 2.73 2.74", "Hf1 | -3.97 3.65 -0.07 | -0.02 0.01 -0.01 | 0.01 0.01 | 2.77 2.77", "Zr3 | -1.66 -1.40 2.44 | -0.03 -0.04 0.04 | 0.01 0.04 | 2.73 2.71", "Zr4 | -4.30 1.29 -2.60 | -0.03 0.02 0.00 | 0.01 0.01 | 2.73 2.72"]}, "curves_in_HSE06": {"columns": "x | Q in u½Å | the cell's energy in eV above its own minimum, of Mg_Hf–W_Hf(-2) | of Mg_Hf–W_Hf(-3). Brackets mark a point that the curve leaves out, as one charge's electrons are changing their state there or before it, and a dash one that wasn't obtained.", "points": ["-0.92 | -4.21 | 2.669 | –", "-0.73 | -3.36 | 1.459 | –", "-0.53 | -2.42 | 0.649 | –", "-0.32 | -1.46 | 0.206 | (1.155)", "0.00 | 0.00 | 0.000 | (0.921)", "0.25 | 1.14 | 0.091 | 0.586", "0.50 | 2.29 | 0.325 | 0.270", "0.75 | 3.43 | 0.657 | 0.069", "1.00 | 4.57 | 1.044 | 0.000", "1.36 | 6.21 | 1.659 | 0.141", "1.74 | 7.95 | (2.552) | 0.599", "2.13 | 9.73 | – | 1.398", "2.54 | 11.62 | – | 2.598"]}, "host_crystal": {"primitive_cell_Å": ["0.0000 5.0511 0.0000", "-0.0077 0.0000 5.0781", "5.2654 0.0000 -0.0080"], "supercell_matrix": [[-2, 1, -1], [1, -2, -1], [-1, -2, 1]], "nearest_image_Å": 12.5, "means_over_directions_in_r²SCAN": {"optical_permittivity": 4.88, "static_permittivity": 23.6, "mean_longitudinal_optical_phonon_meV": 83}, "masses_of_one_band_and_valley_in_HSE06": {"electron": {"density_of_states": 1.8, "harmonic_mean": 1.8}, "hole": {"density_of_states": 2.5, "harmonic_mean": 1.7}}}, "notes_on_the_results": {"notes_with_values_in_HSE06_unless_they_name_another_method": ["This Mg_Hf–W_Hf(-2) lies 0.03 eV above the lowest that was found at that charge. The level between the two charges' lowest states is at 4.94 eV from the valence band's edge.", "In the search for starts this pair at -3 lay above its separated parts at every Fermi level, so there it isn't bound, and would last only while they can't move.", "In HISS the curves leave out one or more points at or between the minima, from where the energy or slope breaks from their trend, so barriers beyond that are less sure."]}, "run_times": ["HSE06 relaxation and search for lower electronic states in our DFT code, 3 runs (144 atoms): 35 to 44 s each on one H100.", "HSE06 in our DFT code: both charges' relaxations, the points of both curves, and the searches for lower electronic states (144 atoms): 363 s on one H100.", "HSE06 relaxation of the perfect supercell, and band edges in the primitive cell, in our DFT code (144 atoms): 24 s on one H200.", "HSE06 electron–phonon couplings with the band edges in our DFT code (144 atoms): 188 s on one H100.", "DD-r²SCAN in our DFT code: both charges' relaxations, the points of both curves, and the searches for lower electronic states (144 atoms): 360 s on one H100.", "DD-r²SCAN relaxation of the perfect supercell, and band edges in the primitive cell, in our DFT code (144 atoms): 24 s on one H200.", "HISS in our DFT code: both charges' relaxations, the points of both curves, and the searches for lower electronic states (144 atoms): 313 s on one H100.", "HISS relaxation of the perfect supercell, and band edges in the primitive cell, in our DFT code (144 atoms): 34 s on one H200.", "r²SCAN in our DFT code: both charges' relaxations, the points of both curves, and the searches for lower electronic states (144 atoms): 1,564 s on 32 vCPUs (AMD EPYC 9755).", "r²SCAN relaxation of the perfect supercell, and band edges in the primitive cell, in our DFT code (144 atoms): 17 s on 32 vCPUs (AMD EPYC)."]}